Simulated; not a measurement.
{"formula": "Na6Si2Se7", "space_group": "C2/c", "property": "orbital make-up of the electronic states", "method": {"name": "r²SCAN+rVV10, with Löwdin's projections of the states", "program": "our DFT code", "known_error": "In our tests on 61 crystals, our DFT code and VASP agreed within 0.05 eV on a centre and 1 point on a share nine times in ten, but another choice of orbitals often changes a share by 10 to 60% of itself, and typically moves a centre by 0.1 eV, or by 0.3 for an early metal's d and 0.7 for a metal's p."}, "notes": ["Our DFT code projects the states on free atoms' orbitals, made orthogonal by Löwdin's method, and our own script averages over energy, so counts and shares are approximate.", "A shell's centre is the mean energy of the middle 80% of its filled states, over all its element's atoms, and its marks are the means around their 10% and 90% points. Its count includes its share of the bonds, so a formally empty shell has one too.", "Energies are from the valence-band top, and states are counted down to −17 eV. A shell may have gaps between its marks, so its centre is a mean and needn't be a level. Weight in a distant band can pull a mark far out, and the centre too.", "The shares of the highest filled and the lowest empty state are means over any states that are degenerate with them. Those within 0.3 eV can differ, since a flatter band nearby can outweigh that state.", "These states are calculated without spin–orbit coupling, which would split Se 4p.", "The remaining notes are on the crystal's structure and ground state.", "The gap in r²SCAN+rVV10 is typically 20 to 30% too narrow, by our tests."], "caution": "Some of these results are doubtful; see the notes after them.", "values": {"filled_shells": {"Si 3p": {"electrons_per_atom": 2.3, "centre_eV": null, "lower_mark_eV": null, "upper_mark_eV": -2.4}, "Se 4p": {"electrons_per_atom": 4.9, "centre_eV": -1.56, "lower_mark_eV": -4.2, "upper_mark_eV": -0.3}}, "shares_within_0.3_eV_of_the_valence_band_top_percent": {"Se 4p": 98, "the rest": 2}, "shares_within_0.3_eV_of_the_conduction_band_bottom_percent": {"Se 4p": 23, "Si 3p": 2, "the rest": 75}, "shares_of_the_highest_filled_state_percent": {"Se 4p": 99, "the rest": 1}, "shares_of_the_lowest_empty_state_percent": {"Se 4p": 15, "Si 3p": 1, "the rest": 84}}, "structure": {"cell": {"a": 9.308, "b": 10.751, "c": 15.602, "beta": 104.85}, "sites": [["Na", "4a", 0, 0, 0], ["Na", "4e", 0, 0.0817, 0.25], ["Na", "8f", 0.1218, 0.3548, 0.5755], ["Na", "8f", 0.2271, 0.22, 0.86], ["Si", "8f", 0.1565, 0.42, 0.3613], ["Se", "4e", 0, 0.5375, 0.25], ["Se", "8f", 0.0519, 0.2444, 0.3953], ["Se", "8f", 0.1313, 0.1234, 0.6785], ["Se", "8f", 0.1945, 0.4348, 0.9709]], "relaxed_in": "r²SCAN+rVV10", "starting_structure": "a measured one from the Crystallography Open Database"}, "ground_state": {"method": "r²SCAN+rVV10", "program": "our DFT code", "energy_above_hull_meV_per_atom": 1, "magnetic_order": "none"}, "notes_on_the_results": {"notes": ["Part of Si 3p lies far down, among the s bands, which pull its lower mark down to −12.0 eV, and can pull its centre too, which comes out at −5.49 eV, so neither is given as a value.", "The rest of the states lies in shells that aren't named, such as most elements' outer s, or in no orbital, as between the atoms. At the conduction-band bottom it is so large that the named shells are a poor description. Most metals' empty p shells aren't projected on, so their neighbours' counts and shares take in part of that weight."]}, "run_times": {"this_property": ["Our DFT code, r²SCAN+rVV10 single point with density of states (30 atoms, 48 k-points, 256-point k-mesh for the density of states): 1.9 min on 16 vCPUs (AMD EPYC)."]}}